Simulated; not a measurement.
{"series": "CH3N(CH)CH2*, on the clean faces of conductors", "what_changes": "the face", "about": "These values are gathered from the members' own records, and the series may have further members that aren't given here. A pair of members is compared in the methods that have both. The methods disagree on it if two put it in opposite orders, each by more than any stated margin, and it's otherwise too close to tell if one is within that margin. Signs are counted likewise. A percentage is null where the mean size is within the margin. Agreement between methods doesn't show that they're right.", "quantities": [{"quantity": "the energy of 3 CH4(g) + NH3(g) → CH3N(CH)CH2* + 4.5 H2(g), in eV", "methods_and_checks": ["Plane-wave PAW DFT. rev-vdW-DF2 made the structures and vibrations, from starts that learned potentials proposed, and r²SCAN+rVV10, optB88-vdW and RPBE are single points on those structures. optB88-vdW is close kin to rev-vdW-DF2, so their agreement shows little, and RPBE has no dispersion, so it binds large fragments too weakly. A star marks what is adsorbed. Each fragment is alone in its cell on a clean face, where a film that grows is crowded and rough. Energies are electronic, with no zero-point energy unless they say so. Against 9 binding energies of H, O and small molecules on Ru, Rh and Ir, derived from measurements, the mean absolute error was 0.33 eV (29% of the mean size) in rev-vdW-DF2, 0.49 (43%) in r²SCAN+rVV10, 0.33 (29%) in optB88-vdW and 0.29 (25%) in RPBE. In rev-vdW-DF2, all of them were too strong. RPBE's error is mostly that of NH₃ and two alkanes, which it binds too weakly or not at all. In rev-vdW-DF2, 7 differences between them of over 0.2 eV (0.61 on average) were 25% off, and 100% had the right sign. So rev-vdW-DF2 missed our pass mark (0.2 eV and 25%, with differences under 50% off and 85% right in sign). Trends between faces are barely tested. No measured case had a halogen, a precursor or a large ligand, or was on Mo or a compound."], "members": [{"member": "Cu(111)", "rev-vdW-DF2": 4.17, "r²SCAN+rVV10": 4.43, "optB88-vdW": 4.13, "RPBE": 5.57}, {"member": "Ir(111)", "rev-vdW-DF2": 2.02, "r²SCAN+rVV10": 2.2, "optB88-vdW": 2.08, "RPBE": 3.76}, {"member": "IrAl(110)", "rev-vdW-DF2": 2.38, "r²SCAN+rVV10": 2.65, "optB88-vdW": 2.42, "RPBE": 3.64}, {"member": "Mo(110)", "rev-vdW-DF2": 1.93, "r²SCAN+rVV10": 2.19, "optB88-vdW": 2.0, "RPBE": 3.6}, {"member": "Ni(111)", "rev-vdW-DF2": 2.95, "r²SCAN+rVV10": 3.35, "optB88-vdW": 2.98, "RPBE": 4.68}, {"member": "NiAl(100)", "rev-vdW-DF2": 1.59, "r²SCAN+rVV10": 1.91, "optB88-vdW": 1.45, "RPBE": 3.05}, {"member": "Ni₂Al₃(10-11)", "rev-vdW-DF2": 2.07, "r²SCAN+rVV10": 2.37, "optB88-vdW": 1.94, "RPBE": 3.5}, {"member": "Pt(111)", "rev-vdW-DF2": 2.21, "r²SCAN+rVV10": 2.39, "optB88-vdW": 2.19, "RPBE": 3.64}, {"member": "RhAl(110)", "rev-vdW-DF2": 3.09, "r²SCAN+rVV10": 3.46, "optB88-vdW": 3.11, "RPBE": 4.38}, {"member": "RuAl(100)", "rev-vdW-DF2": 2.92, "r²SCAN+rVV10": 3.42, "optB88-vdW": 2.84, "RPBE": 4.34}, {"member": "RuAl(110)", "rev-vdW-DF2": 2.78, "r²SCAN+rVV10": 3.18, "optB88-vdW": 2.78, "RPBE": 4.1}, {"member": "δ-Ni₂Si(100)", "rev-vdW-DF2": 3.0, "r²SCAN+rVV10": 3.33, "optB88-vdW": 2.98, "RPBE": 4.3}], "agreement": {"margin": 0.05, "all methods but RPBE": {"on_each_member's_sign": {"agree": 12, "disagree": 0}, "on_each_pair's_order": {"agree": 58, "disagree": 4, "too_close_to_tell": 4}}, "all methods": {"on_each_member's_sign": {"agree": 12, "disagree": 0}, "on_each_pair's_order": {"agree": 52, "disagree": 7, "too_close_to_tell": 7}}, "r²SCAN+rVV10 against rev-vdW-DF2": {"on_each_member's_sign": {"agree": 12, "disagree": 0}, "on_each_pair's_order": {"agree": 59, "disagree": 1, "too_close_to_tell": 6}, "mean_difference": 0.314, "mean_absolute_difference_as_percent_of_the_mean_size": 12.1, "mean_absolute_difference_in_changes_between_members_as_percent_of_their_mean_size": 13.7}, "optB88-vdW against rev-vdW-DF2": {"on_each_member's_sign": {"agree": 12, "disagree": 0}, "on_each_pair's_order": {"agree": 62, "disagree": 1, "too_close_to_tell": 3}, "mean_difference": -0.0175, "mean_absolute_difference_as_percent_of_the_mean_size": 2.1, "mean_absolute_difference_in_changes_between_members_as_percent_of_their_mean_size": 10.2}, "RPBE against rev-vdW-DF2": {"on_each_member's_sign": {"agree": 12, "disagree": 0}, "on_each_pair's_order": {"agree": 54, "disagree": 4, "too_close_to_tell": 8}, "mean_difference": 1.45, "mean_absolute_difference_as_percent_of_the_mean_size": 56.1, "mean_absolute_difference_in_changes_between_members_as_percent_of_their_mean_size": 24.0}}}]}